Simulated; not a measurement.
{"formula": "K2CrHf2S6", "space_group": "C2/m", "property": "relaxed structure and formation energy", "method": {"name": "r²SCAN", "program": "dft", "known_error": "On compounds other than oxides and halides in our tests, it missed measured formation enthalpies by 0.06 eV per atom and volumes by 1.6% on average. Its competing phases and elements may have used any of our builds. Put on one zero, their energies agreed within 0.13 meV per atom in nine of ten, but about one magnetic run in fifty ended in another state."}, "notes": ["A learned potential took the relaxation's first steps, and DFT finished it. No distortion of lower symmetry was looked for, except any that an order of spins or orbitals brings, so the crystal may be unstable against one.", "The values with spin–orbit coupling rest on a further run, with no atom moved and the spins started along c. All the others leave it out.", "The hull is built from a list of measured and predicted phases of these elements, in the same method. Most of those were relaxed by a learned potential and then loosely by DFT, which in a few left the potential's cell as it was.", "In our tests the cohesive energies of 22 transition metals missed by 0.4 eV per atom on average, and a compound carries its elements' errors in proportion.", "A label such as S1 counts that element's sites, in the structure's order.", "Our list of phases has no other structure of this formula, so none was compared.", "Its gap is called direct or indirect in the zone of the magnetic cell, which is twice as large as the crystal's primitive cell and folds its bands.", "r²SCAN can choose the wrong magnetic order, or give one to a crystal that really has none."], "caution": "Some of these results are doubtful; see the notes after them.", "structure": {"cell": {"a": 6.371, "b": 11.167, "c": 7.765, "beta": 105.42}, "sites": [["K", "4g", 0, 0.1614, 0], ["Cr", "2c", 0, 0, 0.5], ["Hf", "4h", 0, 0.33, 0.5], ["S", "4i", 0.2673, 0, 0.3194], ["S", "8j", 0.2369, 0.1699, 0.6929]], "relaxed_in": "r²SCAN", "before_relaxation": {"source": "a calculated one from the Alexandria database", "space_group": "C2/m", "cell": {"a": 6.303, "b": 10.902, "c": 7.87, "beta": 105.68}, "sites": [["K", "4g", 0, 0.1674, 0], ["Cr", "2c", 0, 0, 0.5], ["Hf", "4h", 0, 0.3314, 0.5], ["S", "4i", 0.2603, 0, 0.3144], ["S", "8j", 0.2297, 0.1617, 0.69]]}}, "values": {"formation_energy_eV_per_atom": -1.629, "energy_above_hull_meV_per_atom": 0, "cohesive_energy_eV_per_atom": 4.87, "band_gap_eV": 0.46, "gap_is_direct": false, "least_direct_gap_eV": 0.49, "density_g_per_cm3": 4.24, "volume_Å3_per_atom": 24.21, "magnetic_order": "antiferromagnetic", "kind_of_order_is_decided_in_this_method": true, "net_moment_μB_per_formula_unit": 0.0, "formation_energy_with_spin_orbit_eV_per_atom": -1.627, "band_gap_with_spin_orbit_eV": 0.45, "dimensions_of_bonding": 3, "is_polar": false, "nearest_neighbours_Å": {"Cr–S": 2.48, "Hf–S": 2.53, "K–S": 3.14}, "neighbours": {"K": "6 S (2 at 3.14, 2 at 3.15 and 2 at 3.17 Å)", "Cr": "6 S (2 at 2.48 and 4 at 2.63 Å) [CrS₆ octahedron, angles 87 to 93°]", "Hf": "6 S (2 at 2.53, 2 at 2.55 and 2 at 2.58 Å) [HfS₆ octahedron, angles 85 to 93°]", "S1": "1 Cr at 2.48 Å, 2 Hf at 2.58 Å and 2 K at 3.17 Å", "S2": "2 Hf at 2.53 and 2.55 Å, 1 Cr at 2.63 Å and 2 K at 3.14 and 3.15 Å"}, "shortest_distances_of_other_pairs_Å": {"K–K": 3.6, "Hf–Hf": 3.65, "Cr–Hf": 3.69}, "lowest_mixture_of_other_formulas": [{"formula": "KCrHfS4", "space_group": "Pm", "share_of_atoms": 0.424, "formation_energy_eV_per_atom": -1.552, "structure_is_by_analogy": true}, {"formula": "K2Hf3S7", "space_group": "P-1", "share_of_atoms": 0.364, "formation_energy_eV_per_atom": -1.81, "structure_is_from": "our own calculations"}, {"formula": "K2HfS3", "space_group": "P6_3/mcm", "share_of_atoms": 0.182, "formation_energy_eV_per_atom": -1.723, "structure_is_by_analogy": true}, {"formula": "Cr", "share_of_atoms": 0.03}], "energy_above_that_mixture_meV_per_atom": 0}, "notes_on_the_results": {"notes": ["Through its 6 S, Cr shares edges with 6 Hf. Through its 6 S, Hf shares edges with 3 Cr and 3 Hf. That count leaves out K.", "The formation energy is relative to bcc K, antiferromagnetic bcc Cr, hcp Hf and orthorhombic S₈.", "Without a U, the gap in r²SCAN of a compound with moments on an open d shell can be several times too narrow."]}, "run_times": {"relaxation_and_ground_state": ["The learned potential PET-OMat, first guess at the structure, which DFT may not use (11 atoms): 8 s on 4 vCPUs (Intel Xeon).", "r²SCAN single point, 4 runs (11 atoms, spin-polarised): from 12 s (40 k-points) to 22 s (80 k-points, light settings) on 4 vCPUs (Intel Xeon), summing to 77 s.", "r²SCAN single point, 10 runs (spin-polarised): from 10 s (11 atoms, 96 k-points, light settings) to 70 s (22 atoms, 80 k-points) on 16 vCPUs, summing to 4.2 min.", "r²SCAN relaxation (11 atoms, 180 k-points, spin-polarised, 8 steps): 46 s on 16 vCPUs (Intel Xeon).", "r²SCAN single point with band energies, 3 runs (22 atoms, spin-polarised): from 16 s (30 k-points, bands at 10 k-points) to 93 s (80 k-points, bands at 63 k-points) on 16 vCPUs (Intel Xeon), summing to 3.3 min.", "r²SCAN+SOC single point with band energies (22 atoms, 30 k-points, bands at 10 k-points): 60 s on 16 vCPUs (Intel Xeon).", "Together these used 2.6 vCPU-hours."]}}